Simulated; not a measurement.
{"formula": "ScHfSnC", "space_group": "P6_3mc", "property": "electric field gradients and quadrupole couplings", "method": {"name": "r²SCAN", "program": "our DFT code", "known_error": "In our tests on 74 crystals, 83 quadrupole couplings of various elements lay typically 10% from the measured ones, and within 25% four times in five, though small ones can be far off."}, "notes": ["The gradients are for atoms at rest. Vzz is the tensor's principal value of largest size. A coupling is the size of eQVzz/h, for the isotope's tabulated quadrupole moment Q (Stone, IAEA, INDC(NDS)-0833, 2021).", "Spin–orbit coupling is left out, which can move the gradients at and beside Hf and Sn. In our tests it moved some heavy elements' by next to nothing, and Bi's in Bi₂Se₃ by over half."], "caution": "Some of these results are doubtful; see the notes after them.", "structure": {"cell": {"a": 3.352, "c": 14.567}, "sites": [["Sc", "2b", "1/3", "2/3", 0], ["Hf", "2b", "1/3", "2/3", 0.3332], ["Sn", "2b", "1/3", "2/3", 0.6683], ["C", "2a", 0, 0, 0.4133]], "relaxed_in": "r²SCAN", "starting_structure": "a calculated one from the Open Quantum Materials Database"}, "values": {"sites": {"Sc": {"Vzz_1e21_V_per_m2": 1.26, "asymmetry": 0.0, "Vzz_axis": "along c", "isotope": "45Sc", "quadrupole_coupling_size_MHz": 6.72, "highest_NQR_line_MHz": 1.44}, "Hf": {"Vzz_1e21_V_per_m2": 10.3, "asymmetry": 0.0, "isotope": "177Hf", "quadrupole_coupling_size_MHz": 842, "highest_NQR_line_MHz": 180}, "Sn": {"Vzz_1e21_V_per_m2": -33.3, "asymmetry": 0.0}, "C": {"Vzz_1e21_V_per_m2": 0.39, "asymmetry": 0.0}}}, "ground_state": {"method": "r²SCAN", "program": "our DFT code", "energy_above_hull_meV_per_atom": 46, "magnetic_order": "none"}, "repeats": [{"of": "a calculation of field gradients", "report": ["Electric field gradients at Sc, by VASP in r²SCAN, for the crystal at rest. Vzz is the tensor's principal value of largest size, in 10²¹ V/m², and η its asymmetry. C_Q is the size of eQVzz/h, for ⁴⁵Sc, which has spin 7/2 and Q = −220 mb. Every atom is held where it was in our DFT code's calculation of the field gradients.", "Sc: Vzz = +1.29 along c and η = 0, so ⁴⁵Sc has C_Q = 6.87 MHz and its highest NQR line at 1.47 MHz.", "Vzz at other sites: Hf +10.5, Sn −32.9, C +0.42.", "Spin–orbit coupling is left out, which can move the gradients at and beside Hf and Sn.", "In our tests in r²SCAN, gradients of over 10²¹ V/m² differed between the two codes by 2.5% in the median, and by 14% or more at one site in ten.", "The number of sites follows from the structure, which the repeat holds, so it isn't checked."]}], "notes_on_the_results": {"notes": ["At Hf, Sn and C, a coarser mesh of k-points may change the gradient by up to a quarter, or by 0.04 × 10²¹ V/m² where it is small."]}, "run_times": {"this_property": ["Our DFT code, r²SCAN single point with electric field gradients (8 atoms, 3,456 k-points): 23 s on 16 vCPUs (AMD EPYC).", "Our DFT code, r²SCAN single point with electric field gradients (8 atoms, 1,805 k-points): 32 s on 4 vCPUs (AMD EPYC).", "Together these used 8.3 vCPU-minutes."]}}